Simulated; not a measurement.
{"step": "N2H4* → 2 NH2*", "covered_by": "I*, 7 in the cell, or 6.3 a nm²", "face": "Mo(321)", "about": "Part of a network of reactions for the thermal atomic layer deposition of Mo on itself. The slab was cut from the crystal at rev-vdW-DF2's lattice (a = 3.149 Å), and is 8.2 Å thick, with its lowest 45% of atoms held. It has narrow (110) terraces, between close-packed steps. In rev-vdW-DF2's tests of this slab with Cl, CO and an adatom, a finer k-mesh than the energies' moved an energy of adsorption by up to 0.02 eV (0.9%), a wider cell (where the site was the same) by 0.010 eV (0.5%), and more held layers by 0.007 eV (0.4%), where the percentages are of those energies' mean size.", "method": "Plane-wave PAW DFT in our DFT code. rev-vdW-DF2 made the structures and vibrations, from starts that learned potentials proposed, and r²SCAN+rVV10, optB88-vdW and RPBE are single points on those structures. optB88-vdW is close kin to rev-vdW-DF2, so their agreement shows little. RPBE has no dispersion, so it binds large fragments too weakly, to the slab and to each other. A star marks what is adsorbed. Energies are electronic, with no zero-point energy unless they say so. PET-MAD ran with D3 dispersion. The slab is Mo66, with its lowest 30 atoms held, in a cell of 1.11 nm² by 25 Å, with a dipole correction. Its k-mesh is 2×2 shifted for structures and 3×3 for energies, which are extrapolated from a Gaussian smearing of 0.2 eV. Each energy had a search for lower electronic states. rev-vdW-DF2's also tested for a magnet, and the other methods have spin only where it found one. In a bond or a structure the slab's atoms are marked (s) and the layer's (l), and z is from the slab's highest atom under the layer alone. Atoms count as bonded within 1.22 times the sum of their covalent radii plus 0.1 Å, and hollows of different stacking aren't told apart. Wavenumbers are with the slab held still, so by the reduced mass the stretch of a bond to one of its atoms is too low, by up to about half where that atom is much the lighter. The layer is held still too, so the stretch of a heavy atom's bond to one of its light atoms can be several times too low. The layer's copies are spectators, and whatever the equation names is added to them. Every structure has that same count, which stay whole on the slab but are arranged anew, and its energy is taken against the layer alone, as its own search arranged it, which needn't be the lowest way. What is added can squeeze the spectators into the rest of a small cell, which can cost more than on a wide face at this coverage. Only a metal atom that is added, bare or in a complex, may bond to spectators, and not if one of its ligands is their like. Any other bond to one counts as another species, and so as another step. Whether such a layer would form, or last at a process's temperature, isn't tested here. Each reactant and product is at its lowest found, in a cell of its own with the whole layer.", "the_layer_alone_in_rev-vdW-DF2": {"copies_by_their_bonds": {"I to 3 Mo": 3, "I to 2 Mo": 3, "I to 5 Mo": 1}}, "search": "The learned potential PET-MAD began 18 scans and 40 guesses with the bonds half made, tried tops in 112 further arrangements of the spectators, and refined the lowest. DFT tried 3 of its lowest paths, and a lower one may exist. Moves between sites, of the spectators too, are taken to be faster than the step.", "known_errors": ["Against 15 barriers of small molecules on Ru, Rh, Ir and NiAl, derived from measurements (three are those of functionals that match molecular beams, one of them RPBE), the mean absolute error was 0.41 eV (46% of the mean size) in rev-vdW-DF2, 0.50 (55%) in r²SCAN+rVV10, 0.35 (39%) in optB88-vdW and 0.16 (18%) in RPBE. On average rev-vdW-DF2 put the 7 from the gas 0.56 eV (77%) too low, the 5 splittings on the surface 0.29 eV (31%) too low and the 3 recombinations 0.28 eV (22%) too high. In rev-vdW-DF2, 29 differences between them of over 0.2 eV (0.87 on average) were 58% off, and 86% had the right sign. So rev-vdW-DF2 missed our pass mark (0.2 eV and 25%, with differences under 50% off and 85% right in sign). RPBE met it. Trends between faces are barely tested. No measured case had a halogen, a precursor or a large ligand, or was on Mo or a silicide.", "That check is of clean faces. Among spectators only two values were checked, water's binding among O on Ru and CO's barrier to burning among O on Rh (with 0.44 of a layer, against the measured 0.5), and the mean absolute error was 0.18 eV (20% of the mean size) in rev-vdW-DF2, 0.33 (37%) in r²SCAN+rVV10, 0.18 (21%) in optB88-vdW and 0.27 (30%) in RPBE. These are too few for a pass.", "A lower arrangement may exist. A fragment that is no step's reactant has seldom had such a start.", "Of 161 random states and tops on covered faces, a search twice as long from another seed found one lower by over 0.1 eV for 29 (18%), by 1.12 eV at most, and only a higher one for 25. It found one for 1 of the 2 that had none.", "In 14 random cases with no spin in the narrower cells, VASP's r²SCAN+rVV10 gave the saddles' heights over their two ends within 0.008 eV of this program's on average (1.0% of their mean size), and 0.04 eV at worst."], "outcome": "The top is a saddle that was converged on DFT's forces, with a negative curvature along its mode. DFT relaxations from its two sides gave the structures before and after it. Those could stop at 0.05 eV/Å, so either may be a shelf and no true minimum.", "top_above_the_reactants_eV": {"covered": {"rev-vdW-DF2": 0.71, "r²SCAN+rVV10": 0.79, "optB88-vdW": 0.83, "RPBE": 0.99, "range": "0.28 eV, 34% of their mean size (0.12 eV without RPBE)"}, "clean": {"rev-vdW-DF2": 0.15, "r²SCAN+rVV10": 0.21, "optB88-vdW": 0.12, "RPBE": 0.12}}, "top_above_the_free_molecule_eV": {"covered": {"rev-vdW-DF2": -0.68, "r²SCAN+rVV10": -0.74, "optB88-vdW": -0.64, "RPBE": 0.53, "range": "1.27 eV, 196% of their mean size (0.10 eV without RPBE)", "signs": "differ, but only by RPBE's"}, "clean": {"rev-vdW-DF2": -1.72, "r²SCAN+rVV10": -1.85, "optB88-vdW": -1.73, "RPBE": -1.02}}, "top_above_the_products_eV": {"covered": {"rev-vdW-DF2": 3.41, "r²SCAN+rVV10": 3.78, "optB88-vdW": 3.49, "RPBE": 3.6, "range": "0.37 eV, 10% of their mean size (0.37 eV without RPBE)"}, "clean": {"rev-vdW-DF2": 3.62, "r²SCAN+rVV10": 3.94, "optB88-vdW": 3.64, "RPBE": 3.62}}, "reaction_energy_eV": {"covered": {"rev-vdW-DF2": -2.7, "r²SCAN+rVV10": -2.98, "optB88-vdW": -2.66, "RPBE": -2.61, "range": "0.37 eV, 14% of their mean size (0.32 eV without RPBE)", "signs": "agree"}, "clean": {"rev-vdW-DF2": -3.47, "r²SCAN+rVV10": -3.73, "optB88-vdW": -3.52, "RPBE": -3.5}}, "rise_of_the_top_from_the_clean_face_eV": {"rev-vdW-DF2": 1.04, "r²SCAN+rVV10": 1.1, "optB88-vdW": 1.09, "RPBE": 1.55, "range": "0.51 eV, 43% of their mean size (0.06 eV without RPBE)", "signs": "agree"}, "rates": {"about": "By transition-state theory, at kT/h over the highest in free energy of the top and the two sides, with no tunnelling, diffusion or count of equivalent paths. Where two fragments meet, a constant is per site, and is to be multiplied by both coverages. The adsorbate's atoms vibrate harmonically on a rigid slab, with imaginary modes and those under 50 cm⁻¹ raised to that, which understates the entropy of what is loosely bound. They leave out the layer's own vibrations and the entropy of its arrangements.", "°C": [200, 300, 400], "forward": {"rev-vdW-DF2_zero_point_change_to_the_top_eV": -0.11, "rev-vdW-DF2_prefactor_over_the_top_at_300_°C_per_s": "1.0e+13", "log10_rate_constant_per_s": {"rev-vdW-DF2": [6.5, 7.7, 8.5], "r²SCAN+rVV10": [5.6, 7.0, 7.9], "optB88-vdW": [5.2, 6.7, 7.7], "RPBE": [3.5, 5.2, 6.5], "range": [3.0, 2.5, 2.0], "range_without_RPBE": [1.3, 1.0, 0.8]}}, "backward": {"rev-vdW-DF2_zero_point_change_to_the_top_eV": -0.03, "rev-vdW-DF2_prefactor_over_the_top_at_300_°C_per_s": "1.1e+13", "log10_rate_constant_per_s": {"rev-vdW-DF2": [-23.0, -16.7, -12.2], "r²SCAN+rVV10": [-26.9, -19.9, -15.0], "optB88-vdW": [-23.8, -17.3, -12.8], "RPBE": [-25.0, -18.3, -13.6], "range": [3.9, 3.2, 2.8], "range_without_RPBE": [3.9, 3.2, 2.8]}}, "from_the_gas": {"about": "Of an ideal gas that is trapped at every collision, and then either leaves or takes this step, on 15 sites a nm². It assumes a free way to where the path begins, which may be a ready hole in the layer, so the real chance may be orders of magnitude lower.", "collisions_per_site_and_s_at_10_Pa": [14000.0, 13000.0, 12000.0], "log10_chance_per_collision_if_the_way_in_is_free": {"rev-vdW-DF2": [0.0, 0.0, 0.0], "r²SCAN+rVV10": [0.0, 0.0, 0.0], "optB88-vdW": [0.0, 0.0, -0.1], "RPBE": [-9.9, -8.9, -8.1], "range": [9.9, 8.9, 8.1], "range_without_RPBE": [0.0, 0.0, 0.1]}}}, "in_rev-vdW-DF2": {"apart": {"N2H4*": "N to 1 Mo (×2)", "NH2*": "N to 2 Mo"}, "along_the_path": {"before": {"eV_against_the_top_on_the_structures_mesh": -0.46, "parting_N1–N4_Å": 1.47, "bonded": "N to 1 Mo (×2)"}, "top": {"eV_against_the_top_on_the_structures_mesh": 0.0, "parting_N1–N4_Å": 1.86, "bonded": "N to 1 Mo (×2)"}, "after": {"eV_against_the_top_on_the_structures_mesh": -2.84, "parting_N1–N4_Å": 3.01, "bonded": "N to 2 Mo (×2)"}}, "at_the_top": {"bonds_to_the_slab_Å": {"N1–Mo(s)": [2.15], "N4–Mo(s)": [2.12]}, "own_bonds_Å": {"N1–H2": 1.03, "N1–H3": 1.03, "N4–H5": 1.03, "N4–H6": 1.03}, "bader_charge_e": -0.26, "bader_charges_e": {"N1": -0.88, "H2": 0.36, "H3": 0.37, "N4": -0.87, "H5": 0.37, "H6": 0.38}, "work_function_eV": {"the_layer_alone": 4.52, "with_it": 4.1}, "wavenumbers_cm-1": "548i 124 194 266 404 420 558 570 805 853 883 958 1420 1471 3193 3306 3308 3414", "to_the_nearest_spectators_Å": ["H5–I(l) 2.55", "H6–I(l) 2.61", "H5–I(l) 2.80"], "structure_Å": "N1 0.00 0.00 1.94; H2 0.61 -0.12 2.76; H3 -0.96 0.15 2.26; N4 -0.21 -1.72 1.26; H5 -1.11 -2.00 1.69; H6 0.55 -2.19 1.78; Mo(s) 0.65 0.81 0.05; Mo(s) -0.06 -1.60 -0.85; I(l) -3.48 -1.13 1.31; I(l) 3.07 -2.67 2.27; I(l) -1.49 -4.71 2.28"}}, "doubts": ["The barrier to getting through the layer from the gas has no estimate here, and may be what limits this step."], "run_times": ["a search for a fragment's layers with the learned potential PET-MAD (78 atoms): 1,413 s on 16 vCPUs (AMD EPYC).", "anneals by molecular dynamics, and relaxations with a learned potential, and not DFT (73 atoms): 92 s on one shared H100.", "relaxations with a learned potential, and not DFT (73 atoms): 1 s on one shared H100.", "rev-vdW-DF2 relaxation of a slab in our DFT code, 4 runs (73 atoms): 122 to 233 s each on 16 vCPUs (AMD EPYC).", "rev-vdW-DF2 single point on a slab in our DFT code, with a search for lower electronic states, 3 runs (73 to 79 atoms): 36 to 843 s each on 16 vCPUs (AMD EPYC, Intel Xeon).", "a search for a fragment's poses with the learned potential PET-MAD (72 atoms): 180 s on 16 vCPUs (AMD EPYC).", "a search for a step's saddles with the learned potential PET-MAD, 2 runs (72 to 79 atoms): 1,104 to 1,185 s each on 16 vCPUs (AMD EPYC, Intel Xeon).", "a search for a fragment's poses among spectators with the learned potential PET-MAD (79 atoms): 231 s on 16 vCPUs (Intel Xeon).", "rev-vdW-DF2 search for a saddle and its ends in our DFT code, with the learned potential PET-MAD choosing the steps (79 atoms): 1,251 s on 16 vCPUs (AMD EPYC).", "r²SCAN+rVV10 single point on a slab in our DFT code, with a search for lower electronic states, 2 runs (73 to 79 atoms): 158 to 234 s each on 16 vCPUs (AMD EPYC).", "optB88-vdW single point on a slab in our DFT code, with a search for lower electronic states, 2 runs (73 to 79 atoms): 59 to 87 s each on 16 vCPUs (AMD EPYC).", "RPBE single point on a slab in our DFT code, with a search for lower electronic states, 2 runs (73 to 79 atoms): 60 to 73 s each on 16 vCPUs (AMD EPYC, Intel Xeon).", "rev-vdW-DF2 force constants of an adsorbate by finite differences in our DFT code (79 atoms): 520 s on 16 vCPUs (AMD EPYC)."]}